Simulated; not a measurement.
{"formula": "Y2PdPt2", "space_group": "P4/mbm", "property": "Bader charges", "method": {"name": "r²SCAN, with Bader's analysis of the density", "program": "our DFT code", "known_error": "In our tests on over 100 crystals, our DFT code's and VASP's mean charges of an element differed by 0.01 e in the median, and by about 0.3 e at most, in perchlorates, where our DFT code's match a calculation with all the electrons."}, "notes": ["A Bader charge is not an oxidation state: in a salt it's usually smaller, and in an alloy it also counts how the atoms share the space.", "Our own script averages the atoms' charges, and gives any maximum of the density on a bond between two like atoms of a non-metal or metalloid to those atoms.", "Electrons between the atoms, as in an electride, count as an atom's unless the density has a maximum there.", "The values leave out spin–orbit coupling."], "structure": {"cell": {"a": 7.498, "c": 3.697}, "sites": [["Y", "4g", 0.1736, 0.6736, 0], ["Pd", "2b", 0, 0, 0.5], ["Pt", "4h", 0.3697, 0.8697, 0.5]], "relaxed_in": "r²SCAN", "starting_structure": "a calculated one from the Alexandria database"}, "values": {"mean_charges_e": {"Y": 1.8, "Pd": -0.67, "Pt": -1.47}, "mean_basin_volumes_Å3": {"Y": 14.3, "Pd": 24.3, "Pt": 25.4}}, "ground_state": {"method": "r²SCAN", "program": "our DFT code", "energy_above_hull_meV_per_atom": 76, "magnetic_order": "none"}, "run_times": {"this_property": ["Our DFT code, r²SCAN single point with Bader charges (10 atoms, 448 k-points): 32 s on 4 vCPUs (Intel Xeon)."]}}